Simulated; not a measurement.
{"formula": "SrRh2B2", "space_group": "Fddd", "property": "plasma frequency and Fermi velocity", "method": {"name": "r²SCAN", "program": "The DFT code and BoltzTraP2 26.3.1", "known_error": "In our tests on 28 metals, its plasma frequencies missed the measured ones by 13% in the median and were mostly too high, most of all in the magnets Fe and FeSn, at 1.7 and 2.6 times the measured."}, "notes": ["BoltzTraP2 interpolated the bands from 1632 irreducible k-points. The sums over the Fermi surface are at 300 K, without spin–orbit coupling. The plasma frequency is Drude's, unscreened. All electrons are taken to have one mean free path λ, which isn't calculated. Correlations that make electrons heavier are left out."], "caution": "The crystal's structure or ground state is in some doubt; see the notes after the results.", "values": {"plasma_frequency_eV": 2.32, "rms_fermi_velocity_1e5_m_per_s": 4.27, "resistivity_times_mean_free_path_1e-16_ohm_m2": 41.0, "lowest_plasma_frequency_eV": 1.69, "highest_plasma_frequency_eV": 2.71, "resistivity_times_mean_free_path_along_best_axis_1e-16_ohm_m2": 31.4, "resistivity_times_mean_free_path_along_worst_axis_1e-16_ohm_m2": 74.2}, "structure": {"origin_choice": 2, "cell": {"a": 6.034, "b": 9.396, "c": 10.639}, "sites": [["Sr", "8a", 0.125, 0.125, 0.125], ["Rh", "16g", 0.125, 0.125, 0.4943], ["B", "16f", 0.125, 0.4532, 0.125]], "relaxed_in": "r²SCAN", "starting_structure": "a measured one from the Crystallography Open Database"}, "ground_state": {"method": "r²SCAN", "program": "dft", "energy_above_hull_meV_per_atom": 0, "magnetic_order": "none"}, "notes_on_the_results": {"notes": ["The plasma frequency is 2.71 eV along a, 2.43 along b and 1.69 along c, with a root mean square of 2.32.", "The resistivity times λ is 31.4 × 10⁻¹⁶ Ω m² along a, 35.9 along b and 74.2 along c, with a harmonic mean of 41.0.", "The remaining notes are on the crystal's structure and ground state.", "Learned potentials relaxed some other structures of this formula and put them higher, and DFT didn't calculate them, so one may still be lower."]}, "run_times": {"this_property": ["r²SCAN single point with band energies, 8 runs (10 atoms, 7×7×7 k-mesh): from 5 s (bands at 99 k-points) to 24 s (bands at 816 k-points) on 16 vCPUs, summing to 92 s.", "BoltzTraP2, band interpolation and Boltzmann transport, 4 runs (10 atoms, 4 bands): from 4 s (99 irreducible k-points) to 13 s (1,632 irreducible k-points) on 4 vCPUs (AMD EPYC), summing to 28 s.", "Together these used 26 vCPU-minutes."]}}